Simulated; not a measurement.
{"material": "amorphous In₃₈Zn₃₆Ga₂₆ oxide", "nominal_atomic_percent": {"Ga": 11.21, "In": 16.38, "O": 56.9, "Zn": 15.52}, "how_its_cells_were_made": "The learned potential PET-MAD-S 1.6 cooled 6 melts of about 102 atoms (starting temperature 3100 to 3500 K) at 68 to 77 K/ps, with its pressure corrected to DFT's, to 45% of their starting temperature, and then to 300 K in a few ps. VASP, in r²SCAN+rVV10 without spin, then relaxed each glass's atoms and volume at 0 K. Springs kept the hot anions from pairing. So fast a quench leaves more disorder than a real glass has, and the composition may really crystallise or unmix.", "cell": "Number 2 of 6. One cell's values scatter about the glass's.", "atoms_in_the_cell": {"Ga": 12, "In": 16, "O": 57, "Zn": 15}, "structure": {"method": "A learned potential's quench, last relaxed in r²SCAN+rVV10 by our DFT code.", "cubic_cell_side_angstrom": 10.791, "positions_angstrom": {"Ga": [[1.72, 3.91, 9.55], [2.9, 10.51, 4.31], [6.34, 7.89, 1.04], [6.65, 8.42, 7.02], [1.69, 5.75, 3.89], [0.2, 6.67, 0.48], [10.01, 1.67, 10.24], [3.08, 2.62, 3.53], [1.14, 1.5, 7.79], [3.92, 7.29, 8.06], [4.61, 4.09, 8.77], [6.83, 8.59, 3.96]], "In": [[7.86, 1.87, 7.5], [5.6, 0.44, 2.09], [3.06, 8.8, 1.83], [0.84, 0.6, 1.66], [10.79, 1.5, 4.67], [9.08, 6.44, 2.66], [8.51, 2.05, 2.52], [8.75, 9.76, 1.2], [10.62, 9.1, 3.89], [6.8, 1.87, 10.3], [3.37, 6.1, 0.31], [9.85, 9.88, 6.79], [7.53, 4.99, 0.1], [9.88, 4.26, 5.73], [1.06, 9.26, 9.88], [0.71, 6.67, 7.48]], "O": [[8.72, 2.52, 9.35], [9.57, 5.42, 0.73], [5.78, 4.33, 4.07], [7.0, 6.69, 6.47], [10.33, 10.66, 10.77], [6.27, 3.69, 9.4], [2.89, 7.1, 3.38], [0.99, 5.45, 5.56], [9.64, 5.73, 7.27], [3.21, 1.43, 4.96], [3.38, 3.09, 9.77], [6.81, 1.38, 3.52], [4.28, 2.15, 2.23], [1.62, 9.81, 3.0], [8.85, 0.73, 6.0], [1.74, 4.94, 8.08], [8.72, 5.61, 4.49], [1.44, 5.0, 0.22], [7.82, 3.74, 6.56], [7.43, 8.78, 10.57], [0.4, 2.53, 6.48], [2.22, 8.16, 8.31], [4.2, 5.87, 9.21], [8.37, 8.73, 7.65], [6.01, 1.61, 6.39], [7.05, 0.45, 8.76], [6.44, 9.47, 5.5], [7.45, 6.24, 9.33], [0.69, 10.5, 5.36], [7.2, 6.43, 1.68], [3.67, 6.54, 6.43], [8.67, 8.24, 4.12], [10.08, 8.13, 1.73], [5.62, 7.22, 4.0], [6.79, 9.29, 2.27], [3.32, 9.4, 5.67], [7.73, 0.75, 1.01], [10.55, 7.57, 9.59], [5.26, 8.59, 8.21], [4.23, 10.01, 3.07], [4.32, 3.65, 6.99], [10.69, 8.08, 5.97], [4.57, 7.94, 0.64], [0.8, 2.28, 9.44], [1.84, 7.65, 0.5], [7.25, 3.32, 1.26], [9.84, 0.11, 2.89], [2.29, 10.56, 0.29], [1.39, 2.06, 3.04], [0.52, 10.5, 8.14], [2.89, 0.82, 7.97], [5.14, 0.47, 10.75], [0.39, 5.71, 2.64], [10.28, 2.36, 1.15], [2.98, 4.38, 4.09], [4.63, 5.08, 1.49], [9.64, 3.04, 3.99]], "Zn": [[6.79, 5.76, 4.78], [4.45, 5.71, 3.29], [7.73, 5.25, 7.77], [5.96, 3.38, 5.67], [7.01, 0.48, 5.16], [5.6, 3.56, 2.24], [2.8, 4.74, 6.33], [8.62, 7.74, 9.32], [6.01, 9.85, 9.55], [0.15, 4.08, 1.6], [3.98, 7.77, 4.99], [4.13, 1.6, 6.71], [8.96, 7.09, 5.89], [3.41, 1.13, 10.08], [2.26, 9.8, 7.14]]}}, "density": {"method": "The volume that VASP's r²SCAN+rVV10 gave after the learned potential's quench.", "known_error": "It was 4% from the measured density (root mean square) in 45 oxide glasses and dense films.", "g_per_cm3": 6.03}, "thermal_conductivity": {"method": "Calculated by the harmonic theory of Allen and Feldman, in r²SCAN+rVV10 without spin, by our plane-wave PAW DFT code. That relaxed the cell's atoms again at its volume, to 0.003 eV/Å, and found its force constants by perturbation theory, at 500 eV and Γ. They were interpolated to 4×4×4 wavevectors, with the long-ranged forces of the Born charges. A mode's diffusivity sums its couplings to the others by the heat flux, and we gave that sum's delta function a Gaussian's standard deviation of 0.98 meV, which is four spacings of the lower half of the modes. The modes have Bose–Einstein statistics, and the structure is frozen at every temperature. Anharmonicity, the long free paths of sound waves, any electrons' heat and a film's interfaces are left out.", "known_error": "It usually reads low, and it failed its check on films. For about 55 bulk oxide glasses at room temperature, it gave a median 0.8 of the measured value, and 0.65 to 1.1 for eight in ten. About a quarter of those were measured as diffusivities, which we multiplied by our own heat capacities. For 19 oxide and nitride films the median was 0.8 too, but that range was 0.5 to 1.6, and it predicted the changes between one laboratory's films no better than assuming none. In–Zn and In–Ga–Zn oxides read 0.45 to 0.75, and no oxide of Hf or Zr could be checked. Other temperatures are nearly unchecked, and the cold values can be much lower still, as Si₃N₄'s was at 100 K.", "at_300_k_w_per_m_k": 0.753, "along_x_y_and_z_at_300_k_w_per_m_k": [0.746, 0.8, 0.712], "by_temperature_w_per_m_k": {"100 K": 0.442, "150 K": 0.572, "200 K": 0.656, "250 K": 0.714, "300 K": 0.753, "400 K": 0.8, "500 K": 0.825, "600 K": 0.84}}, "dielectric_response": {"method": "Perturbation theory in r²SCAN+rVV10 by our DFT code, on a shifted 2×2×2 mesh, with the ions' part from the harmonic modes at Γ. One soft mode can dominate that part in a cell.", "known_error": "These weren't themselves checked against measurements. In 356 oxide cells both constants were a median 2% above those of a method in VASP, whose static constant erred by about 25% against measured oxides. That one was 1.6 to 1.8 times too high for five of nine films with much La or Zr, and only 0.4 to 0.6 of the four highest measured constants, those of Nb₂O₅, SrTa₂O₆, LaLuO₃ and a bismuth borate.", "electronic_dielectric_constant": 4.16, "static_dielectric_constant": 14.5, "mean_born_charges_e": {"Ga": 2.88, "In": 3.2, "O": -2.07, "Zn": 2.14}}, "run_times": ["r²SCAN+rVV10 relaxation, perturbation theory with a field and Allen–Feldman sums in our DFT code (100 atoms): 809 s on 16 vCPUs (AMD EPYC)."]}